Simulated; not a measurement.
{"material": "LaScO₃/BiScO₃ on LaScO₃(001)", "family": "junctions of perovskite oxides", "design": {"substrate": "LaScO3", "face": "001", "first": "LaScO3", "second": "BiScO3"}, "junction": "LaScO₃/BiScO₃ on LaScO₃(001)", "structure": "perovskite", "substrate": "LaScO₃", "face": "(001)", "method": {"program": "dft", "version": "0.2.0 for most permittivities and relaxations of superlattices", "settings": "PAW at 520 eV. Each layer is relaxed in r²SCAN as a strained bulk crystal. Its band edges are those of a dielectric-dependent hybrid, which is PBE0 with its share of exact exchange set once to the inverse of the layer's electronic permittivity in r²SCAN. r²SCAN adds the shifts from a finer k-mesh and from spin–orbit coupling. The potentials at the atoms of an r²SCAN superlattice line up the two layers, whose middles are held while the interfaces relax, and the barriers are the mean of its two interfaces'."}, "check_against_measurements": {"summary": "The barrier for holes was compared with five measured junctions (Schafranek et al., 2011; Treske et al., 2015; Baniecki et al., 2017; Kim et al., 2019; Hoffmann et al., 2026), which are too few for a verdict. Two of the five are photoemission values that their authors think 0.3 and 0.4 eV too small, and two more junctions were left out since laboratories disagree. Its mean error was 0.58 eV in a value, more than the measured values' mean size of 0.34 eV, and 0.43 eV in a change between two junctions, which beats predicting no change (0.73 eV) only through one of the five. Two barriers calculated as 1.1 eV were measured as 0.16 and 0.30 eV, and one calculated as −0.54 eV as 0.15 eV. HSE06, which hadn't been chosen beforehand, did better on the same five, with 0.37 eV in a value and 0.16 eV in a change. The barrier for electrons did worse than predicting no change, with a mean error of 1.2 eV on six junctions, whose values were derived from valence offsets and gaps, or from tunnelling fits that their authors call underestimates (Kim et al., 2017 and 2019; Cho et al., 2021). Alloys and the gaps are unchecked.", "properties": {"barrier for holes": {"bar": "missed, with too few cases, an error in a change of 0.43 eV, against a bar of 0.35 and 0.73 for predicting no change, and an error in a value of 0.58 eV, against a bar of 0.17", "least_change_taken_as_resolved": "0.75 eV"}}, "failed": {"barrier for electrons": "an error in a change of 0.83 eV, against a bar of 0.13 and 0.27 for predicting no change"}}, "warnings": "An alloy is one small ordered cell, the interfaces are undoped, and the atoms don't vibrate. Whether a layer could be grown, or would relax its strain, separate or take another structure, is untested. Each bulk layer keeps a centre of inversion, so a ferroelectric is calculated unpolarised. The superlattice's free planes can polarise. In five junctions with a titanate, barring their moves in the plane changed the r²SCAN line-up by up to 0.05 eV. Relaxed in the DFT code's r²SCAN, eleven alloys' lattice constants lay from 0.1% below to 0.8% above the interpolated ones, so an alloy's strains can be out by that much. Two B cations in equal amounts are in rock-salt order, whose gap may be far from a random alloy's. The layers share an AO plane at one interface and a BO₂ plane at the other, and the barriers are the mean of the two. Those planes leave no charge even where the cations' valences differ, so any electron gas is left out.", "definitions": "The barrier for electrons is the second layer's conduction edge less the first's, and that for holes is the first's valence edge less the second's. Of the four methods, the last is the result, and the only one that the check against measurements speaks of. The substrate only sets the lattice in the plane. Strain is positive under tension, against a lattice that in an alloy is interpolated linearly between calculated ones.", "barriers_from_the_first_layer_into_the_second_eV": {"r²SCAN": {"electrons": -0.735, "holes": -0.476}, "HSE06": {"electrons": -1.186, "holes": -0.733}, "dielectric-dependent hybrid": {"electrons": -1.294, "holes": -0.918}, "that hybrid with spin–orbit coupling": {"electrons": -1.826, "holes": -0.878}}, "calculated_alignment": "straddling (type I)", "layers": [{"material": "LaScO₃", "is_an_ordered_model_of_an_alloy": false, "strains_along_the_cell_vectors_in_the_plane_percent": [0.0, 0.0], "principal_strains_in_the_plane_percent": [0.0, 0.0], "strain_along_the_growth_percent": -0.12, "mean_bonds_A": {"Sc–O": 2.104}, "mean_B_O_B_angles_degrees": {"in the plane": 149.3, "across the plane": 147.5}, "electronic_permittivity_r2scan": 4.64, "share_of_exact_exchange": 0.216, "orbitals_of_the_edges_r2scan": {"valence": {"O 2p": 0.96, "La 5p": 0.011, "La 5d": 0.019, "La 4f": 0.006}, "conduction": {"O 2p": 0.022, "Sc 3d": 0.63, "La 5d": 0.099, "La 4f": 0.249}}, "gap_eV": {"r²SCAN": 4.437, "HSE06": 5.776, "dielectric-dependent hybrid": 6.172, "that hybrid with spin–orbit coupling": 6.168}, "structure_before_relaxing_A": {"symbols": ["O", "O", "O", "O", "O", "O", "O", "O", "O", "O", "O", "O", "Sc", "Sc", "Sc", "Sc", "La", "La", "La", "La"], "cell": [[5.733, 0.0, 0.0], [0.0, 5.733, 0.0], [0.0, 0.0, 8.107]], "positions": [[1.289925, 1.576575, -0.202692], [4.156425, 1.289925, 0.202692], [1.576575, 4.443075, -0.202692], [4.443075, 4.156425, 0.202692], [0.286626, 0.0, 2.02675], [2.579874, 2.8665, 2.02675], [1.289925, 1.576575, 4.256192], [4.156425, 1.289925, 3.850808], [1.576575, 4.443075, 4.256192], [4.443075, 4.156425, 3.850808], [-0.286626, 0.0, 6.08025], [3.153126, 2.8665, 6.08025], [0.0, 0.0, 0.0], [2.8665, 2.8665, 0.0], [0.0, 0.0, 4.0535], [2.8665, 2.8665, 4.0535], [2.8665, 0.0, 2.02675], [0.0, 2.8665, 2.02675], [2.8665, 0.0, 6.08025], [0.0, 2.8665, 6.08025]]}, "structure_after_relaxing_A": {"symbols": ["O", "O", "O", "O", "O", "O", "O", "O", "O", "O", "O", "O", "Sc", "Sc", "Sc", "Sc", "La", "La", "La", "La"], "cell": [[5.733, 0.0, 0.0], [0.0, 5.733, 0.0], [0.0, 0.0, 8.097501]], "positions": [[1.182107, 1.69116, 7.6738], [4.048607, 1.17534, 0.423701], [1.684393, 4.55766, 7.6738], [4.550893, 4.04184, 0.423701], [0.56364, 0.175148, 2.024375], [2.30286, 3.041648, 2.024375], [1.182107, 1.69116, 4.472452], [4.048607, 1.17534, 3.625049], [1.684393, 4.55766, 4.472452], [4.550893, 4.04184, 3.625049], [5.16936, -0.175148, 6.073126], [3.43014, 2.691352, 6.073126], [0.0, 0.0, -0.0], [2.8665, 2.8665, -0.0], [0.0, 0.0, 4.048751], [2.8665, 2.8665, 4.048751], [2.921745, -0.229547, 2.024375], [-0.055245, 2.636953, 2.024375], [2.811255, 0.229547, 6.073126], [0.055245, 3.096047, 6.073126]]}}, {"material": "BiScO₃", "is_an_ordered_model_of_an_alloy": false, "strains_along_the_cell_vectors_in_the_plane_percent": [0.63, 0.63], "principal_strains_in_the_plane_percent": [0.63, 0.63], "strain_along_the_growth_percent": -0.71, "mean_bonds_A": {"Sc–O": 2.127}, "mean_B_O_B_angles_degrees": {"in the plane": 143.8, "across the plane": 142.0}, "electronic_permittivity_r2scan": 6.05, "share_of_exact_exchange": 0.165, "orbitals_of_the_edges_r2scan": {"valence": {"O 2p": 0.793, "Sc 4s": 0.006, "Sc 3d": 0.019, "Bi 6s": 0.154, "Bi 6p": 0.024}, "conduction": {"O 2s": 0.135, "O 2p": 0.122, "Sc 3s": 0.005, "Sc 4s": 0.015, "Sc 3d": 0.196, "Bi 6p": 0.527}}, "gap_eV": {"r²SCAN": 3.226, "HSE06": 3.856, "dielectric-dependent hybrid": 3.959, "that hybrid with spin–orbit coupling": 3.465}, "structure_before_relaxing_A": {"symbols": ["O", "O", "O", "O", "O", "O", "O", "O", "O", "O", "O", "O", "Sc", "Sc", "Sc", "Sc", "Bi", "Bi", "Bi", "Bi"], "cell": [[5.733, 0.0, 0.0], [0.0, 5.733, 0.0], [0.0, 0.0, 8.026606]], "positions": [[1.289925, 1.576575, -0.20066], [4.156425, 1.289925, 0.20066], [1.576575, 4.443075, -0.20066], [4.443075, 4.156425, 0.20066], [0.286658, 0.0, 2.006651], [2.579842, 2.8665, 2.006651], [1.289925, 1.576575, 4.213962], [4.156425, 1.289925, 3.812643], [1.576575, 4.443075, 4.213962], [4.443075, 4.156425, 3.812643], [-0.286658, 0.0, 6.019954], [3.153158, 2.8665, 6.019954], [0.0, 0.0, 0.0], [2.8665, 2.8665, 0.0], [0.0, 0.0, 4.013303], [2.8665, 2.8665, 4.013303], [2.8665, 0.0, 2.006651], [0.0, 2.8665, 2.006651], [2.8665, 0.0, 6.019954], [0.0, 2.8665, 6.019954]]}, "structure_after_relaxing_A": {"symbols": ["O", "O", "O", "O", "O", "O", "O", "O", "O", "O", "O", "O", "Sc", "Sc", "Sc", "Sc", "Bi", "Bi", "Bi", "Bi"], "cell": [[5.733, 0.0, 0.0], [0.0, 5.733, 0.0], [0.0, 0.0, 7.999804]], "positions": [[1.0744, 1.767937, 7.554081], [3.9409, 1.098563, 0.445723], [1.7921, 4.634437, 7.554081], [4.6586, 3.965063, 0.445723], [0.664162, 0.181602, 1.999951], [2.202338, 3.048102, 1.999951], [1.0744, 1.767937, 4.445625], [3.9409, 1.098563, 3.554179], [1.7921, 4.634437, 4.445625], [4.6586, 3.965063, 3.554179], [5.068838, -0.181602, 5.999853], [3.530662, 2.684898, 5.999853], [0.0, -0.0, 0.0], [2.8665, 2.8665, 0.0], [0.0, -0.0, 3.999902], [2.8665, 2.8665, 3.999902], [2.906581, -0.199068, 1.999951], [-0.040081, 2.667432, 1.999951], [2.826419, 0.199068, 5.999853], [0.040081, 3.065568, 5.999853]]}}], "superlattice": {"thicknesses_A": {"BiScO₃": 22.0, "LaScO₃": 26.3}, "atoms_held": [1, 3, 6, 8, 11, 14, 17, 20, 23, 26, 29, 31, 34, 36, 39, 42, 45, 48, 51, 53, 56, 59, 63, 66, 70, 73, 76, 79, 82, 85, 89, 92, 95, 98, 102, 105, 108, 111, 115, 118], "structure_before_relaxing_A": {"symbols": ["O", "O", "O", "O", "O", "O", "O", "O", "O", "O", "O", "O", "O", "O", "O", "O", "O", "O", "O", "O", "O", "O", "O", "O", "O", "O", "O", "O", "O", "O", "O", "O", "O", "Sc", "Sc", "Sc", "Sc", "Sc", "Sc", "Sc", "Sc", "Sc", "Sc", "Sc", "Bi", "Bi", "Bi", "Bi", "Bi", "Bi", "Bi", "Bi", "Bi", "Bi", "Bi", "O", "O", "O", "O", "O", "O", "O", "O", "O", "O", "O", "O", "O", "O", "O", "O", "O", "O", "O", "O", "O", "O", "O", "O", "O", "O", "O", "O", "O", "O", "O", "O", "O", "O", "O", "O", "O", "O", "O", "Sc", "Sc", "Sc", "Sc", "Sc", "Sc", "Sc", "Sc", "Sc", "Sc", "Sc", "Sc", "Sc", "La", "La", "La", "La", "La", "La", "La", "La", "La", "La", "La", "La", "La"], "cell": [[5.733, 0.0, 0.0], [0.0, 5.733, 0.0], [0.0, 0.0, 48.316339]], "positions": [[1.0744, 1.767937, 47.870616], [1.0744, 1.767937, 7.554081], [1.0744, 1.767937, 15.553885], [3.9409, 1.098563, 8.445527], [3.9409, 1.098563, 16.445331], [1.7921, 4.634437, 47.870616], [1.7921, 4.634437, 7.554081], [1.7921, 4.634437, 15.553885], [4.6586, 3.965063, 8.445527], [4.6586, 3.965063, 16.445331], [0.664162, 0.181602, 1.999951], [0.664162, 0.181602, 9.999755], [0.664162, 0.181602, 17.999559], [2.202338, 3.048102, 1.999951], [2.202338, 3.048102, 9.999755], [2.202338, 3.048102, 17.999559], [1.0744, 1.767937, 4.445625], [1.0744, 1.767937, 12.445429], [1.0744, 1.767937, 20.445233], [3.9409, 1.098563, 3.554179], [3.9409, 1.098563, 11.553983], [3.9409, 1.098563, 19.553787], [1.7921, 4.634437, 4.445625], [1.7921, 4.634437, 12.445429], [1.7921, 4.634437, 20.445233], [4.6586, 3.965063, 3.554179], [4.6586, 3.965063, 11.553983], [4.6586, 3.965063, 19.553787], [5.068838, 5.551398, 5.999853], [5.068838, 5.551398, 13.999657], [3.530662, 2.684898, 5.999853], [3.530662, 2.684898, 13.999657], [3.530662, 2.684898, 21.999461], [-0.0, -0.0, 0.0], [-0.0, -0.0, 7.999804], [-0.0, -0.0, 15.999608], [2.8665, 2.8665, 7.999804], [2.8665, 2.8665, 15.999608], [-0.0, -0.0, 3.999902], [-0.0, -0.0, 11.999706], [-0.0, -0.0, 19.99951], [2.8665, 2.8665, 3.999902], [2.8665, 2.8665, 11.999706], [2.8665, 2.8665, 19.99951], [2.906581, 5.533932, 1.999951], [2.906581, 5.533932, 9.999755], [2.906581, 5.533932, 17.999559], [5.692919, 2.667432, 1.999951], [5.692919, 2.667432, 9.999755], [5.692919, 2.667432, 17.999559], [2.826419, 0.199068, 5.999853], [2.826419, 0.199068, 13.999657], [0.040081, 3.065568, 5.999853], [0.040081, 3.065568, 13.999657], [0.040081, 3.065568, 21.999461], [1.182107, 1.69116, 23.600135], [1.182107, 1.69116, 31.697636], [1.182107, 1.69116, 39.795137], [4.048607, 1.17534, 24.447537], [4.048607, 1.17534, 32.545038], [4.048607, 1.17534, 40.642539], [4.048607, 1.17534, 0.423701], [1.684393, 4.55766, 23.600135], [1.684393, 4.55766, 31.697636], [1.684393, 4.55766, 39.795137], [4.550893, 4.04184, 24.447537], [4.550893, 4.04184, 32.545038], [4.550893, 4.04184, 40.642539], [4.550893, 4.04184, 0.423701], [0.56364, 0.175148, 26.048211], [0.56364, 0.175148, 34.145712], [0.56364, 0.175148, 42.243213], [2.30286, 3.041648, 26.048211], [2.30286, 3.041648, 34.145712], [2.30286, 3.041648, 42.243213], [1.182107, 1.69116, 28.496288], [1.182107, 1.69116, 36.593789], [1.182107, 1.69116, 44.69129], [4.048607, 1.17534, 27.648885], [4.048607, 1.17534, 35.746386], [4.048607, 1.17534, 43.843887], [1.684393, 4.55766, 28.496288], [1.684393, 4.55766, 36.593789], [1.684393, 4.55766, 44.69129], [4.550893, 4.04184, 27.648885], [4.550893, 4.04184, 35.746386], [4.550893, 4.04184, 43.843887], [5.16936, 5.557852, 21.999461], [5.16936, 5.557852, 30.096962], [5.16936, 5.557852, 38.194463], [5.16936, 5.557852, 46.291964], [3.43014, 2.691352, 30.096962], [3.43014, 2.691352, 38.194463], [3.43014, 2.691352, 46.291964], [-0.0, -0.0, 24.023836], [-0.0, -0.0, 32.121337], [-0.0, -0.0, 40.218838], [2.8665, 2.8665, 24.023836], [2.8665, 2.8665, 32.121337], [2.8665, 2.8665, 40.218838], [2.8665, 2.8665, -0.0], [-0.0, -0.0, 28.072587], [-0.0, -0.0, 36.170088], [-0.0, -0.0, 44.267589], [2.8665, 2.8665, 28.072587], [2.8665, 2.8665, 36.170088], [2.8665, 2.8665, 44.267589], [2.921745, 5.503453, 26.048211], [2.921745, 5.503453, 34.145712], [2.921745, 5.503453, 42.243213], [5.677755, 2.636953, 26.048211], [5.677755, 2.636953, 34.145712], [5.677755, 2.636953, 42.243213], [2.811255, 0.229547, 21.999461], [2.811255, 0.229547, 30.096962], [2.811255, 0.229547, 38.194463], [2.811255, 0.229547, 46.291964], [0.055245, 3.096047, 30.096962], [0.055245, 3.096047, 38.194463], [0.055245, 3.096047, 46.291964]]}, "structure_after_relaxing_A": {"symbols": ["O", "O", "O", "O", "O", "O", "O", "O", "O", "O", "O", "O", "O", "O", "O", "O", "O", "O", "O", "O", "O", "O", "O", "O", "O", "O", "O", "O", "O", "O", "O", "O", "O", "Sc", "Sc", "Sc", "Sc", "Sc", "Sc", "Sc", "Sc", "Sc", "Sc", "Sc", "Bi", "Bi", "Bi", "Bi", "Bi", "Bi", "Bi", "Bi", "Bi", "Bi", "Bi", "O", "O", "O", "O", "O", "O", "O", "O", "O", "O", "O", "O", "O", "O", "O", "O", "O", "O", "O", "O", "O", "O", "O", "O", "O", "O", "O", "O", "O", "O", "O", "O", "O", "O", "O", "O", "O", "O", "O", "Sc", "Sc", "Sc", "Sc", "Sc", "Sc", "Sc", "Sc", "Sc", "Sc", "Sc", "Sc", "Sc", "La", "La", "La", "La", "La", "La", "La", "La", "La", "La", "La", "La", "La"], "cell": [[5.733, 0.0, 0.0], [0.0, 5.733, 0.0], [0.0, 0.0, 48.316339]], "positions": [[1.182748, 1.666554, 47.838447], [1.0744, 1.767937, 7.554081], [1.075323, 1.767451, 15.553414], [3.9409, 1.098563, 8.445527], [3.949512, 1.100959, 16.458302], [1.683113, 4.533067, 47.838556], [1.7921, 4.634437, 7.554081], [1.793081, 4.631913, 15.548136], [4.6586, 3.965063, 8.445527], [4.677746, 3.952732, 16.43521], [0.671266, 0.176959, 2.012606], [0.664162, 0.181602, 9.999755], [0.666664, 0.201621, 17.997063], [2.194282, 3.043871, 2.012725], [2.202338, 3.048102, 9.999755], [2.198905, 3.021736, 17.98651], [1.075178, 1.766239, 4.453822], [1.0744, 1.767937, 12.445429], [1.130386, 1.718417, 20.507964], [3.934023, 1.094894, 3.54389], [3.9409, 1.098563, 11.553983], [3.9094, 1.065048, 19.597862], [1.790916, 4.632691, 4.453853], [1.7921, 4.634437, 12.445429], [1.737522, 4.581676, 20.420581], [4.665419, 3.961235, 3.544004], [4.6586, 3.965063, 11.553983], [4.642652, 3.95483, 19.553698], [5.067332, 5.551669, 5.999002], [5.068838, 5.551398, 13.999657], [3.531856, 2.685211, 5.998899], [3.530662, 2.684898, 13.999657], [3.511486, 2.674466, 21.998114], [0.024138, -0.002598, -0.003454], [0.0, 0.0, 7.999804], [0.006147, -0.002165, 15.999385], [2.8665, 2.8665, 7.999804], [2.868351, 2.868433, 15.99827], [0.005466, 0.000854, 3.999598], [0.0, 0.0, 11.999706], [0.003243, -0.030374, 20.01425], [2.860832, 2.867365, 3.999482], [2.8665, 2.8665, 11.999706], [2.861239, 2.88829, 19.988971], [2.909659, 5.547851, 1.991332], [2.906581, 5.533932, 9.999755], [2.90285, 5.550758, 18.014941], [5.68879, 2.681545, 1.991318], [5.692919, 2.667432, 9.999755], [5.693545, 2.661638, 17.983652], [2.825139, 0.199147, 6.001774], [2.826419, 0.199068, 13.999657], [0.041009, 3.065635, 6.001808], [0.040081, 3.065568, 13.999657], [0.072003, 3.02021, 22.006516], [1.133601, 1.746926, 23.569475], [1.182107, 1.69116, 31.697636], [1.180506, 1.693059, 39.796709], [4.025285, 1.176731, 24.44859], [4.048607, 1.17534, 32.545038], [4.04636, 1.174019, 40.640823], [3.934433, 1.062965, 0.395815], [1.743017, 4.622179, 23.686988], [1.684393, 4.55766, 31.697636], [1.685762, 4.559509, 39.796697], [4.529828, 4.068484, 24.500388], [4.550893, 4.04184, 32.545038], [4.552974, 4.040506, 40.640876], [4.664577, 3.929274, 0.395775], [0.553983, 0.200216, 26.043389], [0.56364, 0.175148, 34.145712], [0.55921, 0.175278, 42.241009], [2.303939, 3.016239, 26.049912], [2.30286, 3.041648, 34.145712], [2.306943, 3.041811, 42.24095], [1.183598, 1.690171, 28.501845], [1.182107, 1.69116, 36.593789], [1.185448, 1.688922, 44.67338], [4.051584, 1.178543, 27.662515], [4.048607, 1.17534, 35.746386], [4.04889, 1.176981, 43.847637], [1.686431, 4.560356, 28.486363], [1.684393, 4.55766, 36.593789], [1.680662, 4.555481, 44.673408], [4.55351, 4.040381, 27.659764], [4.550893, 4.04184, 35.746386], [4.550152, 4.043475, 43.847719], [5.168463, 5.601334, 22.001138], [5.170833, 5.557857, 30.098541], [5.16936, 5.557852, 38.194463], [5.171517, 5.55973, 46.302207], [3.428539, 2.692351, 30.099961], [3.43014, 2.691352, 38.194463], [3.427302, 2.693292, 46.302246], [-0.016589, -0.021076, 24.019195], [0.0, 0.0, 32.121337], [-0.001616, 0.000543, 40.217737], [2.88005, 2.892159, 24.039542], [2.8665, 2.8665, 32.121337], [2.867928, 2.867052, 40.217715], [2.841748, 2.863938, -0.003362], [-0.002394, 0.001671, 28.075192], [0.0, 0.0, 36.170088], [0.000111, 0.001453, 44.264686], [2.867744, 2.865491, 28.076781], [2.8665, 2.8665, 36.170088], [2.865925, 2.867968, 44.264667], [2.91085, 5.506665, 26.05916], [2.921745, 5.503453, 34.145712], [2.917826, 5.505287, 42.242894], [5.675039, 2.632948, 26.056517], [5.677755, 2.636953, 34.145712], [5.681325, 2.638767, 42.24278], [2.82462, 0.239874, 22.035694], [2.811288, 0.229737, 30.09753], [2.811255, 0.229547, 38.194463], [2.810434, 0.234732, 46.278107], [0.052781, 3.095314, 30.097407], [0.055245, 3.096047, 38.194463], [0.055365, 3.101199, 46.278088]]}}, "run_times": ["r²SCAN relaxation of a strained layer in the DFT code, 4 runs (20 atoms): 45 to 79 s each on 16 vCPUs (AMD EPYC, Intel Xeon).", "r²SCAN bands and permittivity of a strained layer in the DFT code, 2 runs (20 atoms): 61 to 77 s each on 16 vCPUs (AMD EPYC).", "r²SCAN, HSE06, dielectric-dependent hybrid and spin–orbit levels of a strained layer in the DFT code, 2 runs (20 atoms): 122 to 133 s each on 16 vCPUs (AMD EPYC).", "r²SCAN relaxation of the superlattice (120 atoms): 282 s on 16 vCPUs (AMD EPYC)."]}